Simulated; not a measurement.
{"formula": "CaMg(PO4)F", "space_group": "C2/c", "property": "electronic permittivity and Born charges", "method": {"name": "HSE06 perturbation theory, with the ions held, on the structure from r²SCAN", "program": "dft", "known_error": "In our tests of HSE06 on 19 crystals without moments, the electronic permittivity was typically 2% from the measured one, and at worst 35% too low."}, "notes": ["The indices and the reflectance, at normal incidence, hold well below the gap and above the vibrations, and the polarisability is by Clausius and Mossotti's relation. A single permittivity is a mean over directions, and the single index and the reflectance follow from the mean electronic permittivity. The principal indices are listed lowest first, and the birefringence is their spread.", "Tensors have x along a and y in the plane of a and b, and a Born tensor is that of the atom at its site's listed position, with a row for each direction of the field. An element's sites are numbered in the structure's order.", "The structure's stability wasn't tested in HSE06.", "The remaining notes are on the crystal's structure and ground state.", "The gap in r²SCAN is typically 20 to 30% too narrow, by our tests."], "structure": {"cell": {"a": 6.517, "b": 8.733, "c": 6.918, "beta": 112.48}, "sites": [["Ca", "4e", 0, 0.337, 0.25], ["Mg", "4a", 0, 0, 0], ["P", "4e", 0, 0.679, 0.25], ["O", "8f", 0.1083, 0.2197, 0.6312], ["O", "8f", 0.1707, 0.4279, 0.9097], ["F", "4e", 0, 0.0838, 0.25]], "relaxed_in": "r²SCAN", "starting_structure": "a calculated one from the Materials Project"}, "values": {"electronic_permittivity": 2.56, "refractive_index": 1.6, "principal_refractive_indices": [1.589, 1.592, 1.618], "birefringence": 0.029, "reflectance_below_the_gap": 0.053, "electronic_polarisability_Å3_per_formula_unit": 7.42, "electronic_permittivity_tensor": [[2.53, 0, 0], [0, 2.62, 0], [0, 0, 2.53]], "born_charges_e": [{"site": "Ca", "mean": 2.42, "tensor": [[2.39, 0, 0.01], [0, 2.6, 0], [-0.11, 0, 2.27]]}, {"site": "Mg", "mean": 2.18, "tensor": [[2.16, 0.22, 0.05], [0.13, 2.31, -0.02], [0.26, -0.09, 2.06]]}, {"site": "P", "mean": 3.3, "tensor": [[3.21, 0, -0.12], [0, 3.42, 0], [-0.08, 0, 3.26]]}, {"site": "O1", "mean": -1.71, "tensor": [[-1.86, 0.48, 0.3], [0.47, -1.69, -0.31], [0.28, -0.3, -1.59]]}, {"site": "O2", "mean": -1.66, "tensor": [[-1.53, -0.29, -0.35], [-0.26, -1.81, -0.27], [-0.36, -0.3, -1.63]]}, {"site": "F", "mean": -1.16, "tensor": [[-0.99, 0, 0.15], [0, -1.32, 0], [0.09, 0, -1.17]]}]}, "measured": ["Measured: refractive index 1.594 (isokite, at 589 nm, monoclinic)."], "ground_state": {"method": "r²SCAN", "program": "dft", "energy_above_hull_meV_per_atom": 0, "magnetic_order": "none"}, "run_times": {"this_property": ["HSE06 single point (16 atoms, 16 k-points): 9 s on 16 vCPUs (AMD EPYC).", "HSE06 DFPT permittivity and Born charges with their ground state (16 atoms, 16 k-points, further k-points of its own for the field's response): 37 s on 16 vCPUs (AMD EPYC).", "Together these used 12 vCPU-minutes."]}}